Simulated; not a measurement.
{"step": "Rh(cyclo[CH2CH2CHCHCH2CHCHCH])(Cp)* → Rh(Cp)* + cyclo[CH2CH2CHCHCH2CHCHCH]*", "abbreviations": {"Cp": "cyclopentadienyl, C5H5"}, "face": "Rh(100)", "about": "Part of a network of reactions for the thermal atomic layer deposition of Rh on itself. The slab was cut from the crystal at rev-vdW-DF2's lattice (a = 3.811 Å), and is 7.6 Å thick, with its lowest 60% of atoms held. In rev-vdW-DF2 its surface energy is 14% above that of the lowest face that was tried, (111). In rev-vdW-DF2's tests of this slab with Cl, CO and an adatom, a finer k-mesh than the energies' moved an energy of adsorption by up to 0.01 eV (0.6%), a wider cell (where the site was the same) by 0.007 eV (0.4%), and more held layers by 0.02 eV (1.1%), where the percentages are of those energies' mean size.", "method": "Plane-wave PAW DFT in our DFT code. rev-vdW-DF2 made the structures and vibrations, from starts that learned potentials proposed, and r²SCAN+rVV10, optB88-vdW and RPBE are single points on those structures. optB88-vdW is close kin to rev-vdW-DF2, so their agreement shows little, and RPBE has no dispersion, so it binds large fragments too weakly. A star marks what is adsorbed. Each fragment is alone in its cell on a clean face, where a film that grows is crowded and rough. Energies are electronic, with no zero-point energy unless they say so. The slab is Rh125, with its lowest 75 atoms held, in a cell of 1.82 nm² by 27.5 Å, with a dipole correction. Its k-mesh is 2×2 shifted for structures and 3×3 shifted for energies, which are extrapolated from a Gaussian smearing of 0.2 eV. Each energy had a search for lower electronic states. rev-vdW-DF2's also tested for a magnet, and the other methods have spin only where it found one. Wavenumbers are with the slab held still, so by the reduced mass the stretch of a bond to one of its atoms is too low, by up to about half where that atom is much the lighter. Reactants and products are each at their lowest found, and apart, from runs that aren't among those timed here. Atoms count as bonded within 1.22 times the sum of their covalent radii plus 0.1 Å, and hollows of different stacking aren't told apart.", "search": "The learned potential PET-MAD began 32 scans, and refined the lowest. Another learned potential climbed from 32 copies of the lowest tops. DFT tried 2 of the lowest paths, and a lower one may exist. Moves between sites and conformers are taken to be faster than the step. One calculator jumped between all these structures, which is the likely cause of any warning on its trajectory's energy.", "known_errors": ["Against 15 barriers of small molecules on Ru, Rh, Ir and NiAl, derived from measurements (three are those of functionals that match molecular beams, one of them RPBE), the mean absolute error was 0.41 eV (46% of the mean size) in rev-vdW-DF2, 0.50 (55%) in r²SCAN+rVV10, 0.35 (39%) in optB88-vdW and 0.16 (18%) in RPBE. On average rev-vdW-DF2 put the 7 from the gas 0.56 eV (77%) too low, the 5 splittings on the surface 0.29 eV (31%) too low and the 3 recombinations 0.28 eV (22%) too high. In rev-vdW-DF2, 29 differences between them of over 0.2 eV (0.87 on average) were 58% off, and 86% had the right sign. So rev-vdW-DF2 missed our pass mark (0.2 eV and 25%, with differences under 50% off and 85% right in sign). RPBE met it. Trends between faces are barely tested. No measured case had a halogen, a precursor or a large ligand, or was on Mo or a silicide.", "In all 26 whole reactions that were checked against tabulated enthalpies (of metal halides, carbonyls and RuO₄), all four methods put the way from the gaseous precursor to the film too far uphill, by a mean 1.6 to 1.9 eV a molecule (47% to 57% of the mean size). Their spread doesn't show this error, and how it's shared among the steps is unknown.", "A random 162 steps were searched again on PET-MAD alone, about three times as hard and from another seed. In rev-vdW-DF2 its top was over 0.1 eV lower (about 14% of a typical barrier) in 24, and that much higher in 11. Only 10 of the lower ones were converged saddles that lead to the products, and those were at most 0.5 eV lower.", "As a test of the program alone, VASP made r²SCAN+rVV10 single points on the same structures for 1099 steps of smaller fragments without spin. Its barriers differed from our DFT code's by a mean 0.004 eV (0.6% of their mean size), and by at most 0.03."], "outcome": "The top is a saddle that was converged on DFT's forces, with a negative curvature along its mode. DFT relaxations from its two sides gave the structures before and after it. Those could stop at 0.05 eV/Å, so either may be a shelf and no true minimum. It's the highest point of a path of several stages, not all of which DFT followed. The Rh–C distance is already 2.56 Å in the minimum before this saddle, which is past what counts as a bond. ", "reaction_energy_eV": {"rev-vdW-DF2": -0.14, "r²SCAN+rVV10": -0.01, "optB88-vdW": -0.24, "RPBE": -0.92, "range": "0.91 eV, 278% of their mean size (0.23 eV without RPBE)", "signs": "too near zero to tell"}, "in_rev-vdW-DF2": {"apart": {"Rh(cyclo[CH2CH2CHCHCH2CHCHCH])(Cp)*": "Rh to 4 Rh; C to 1 Rh (×7); C to 2 Rh", "Rh(Cp)*": "Rh to 4 Rh", "cyclo[CH2CH2CHCHCH2CHCHCH]*": "C to 1 Rh (×5)"}, "along_the_path": {"before": {"eV_against_the_top_on_the_structures_mesh": -0.22, "parting_Rh1–C13_Å": 2.56, "bonded": "Rh to 4 Rh; C to 1 Rh (×9)"}, "top": {"eV_against_the_top_on_the_structures_mesh": 0.0, "parting_Rh1–C13_Å": 3.03, "bonded": "Rh to 2 Rh; C to 1 Rh (×7); C to 2 Rh (×2)"}, "after": {"eV_against_the_top_on_the_structures_mesh": -0.76, "parting_Rh1–C13_Å": 3.53, "bonded": "Rh to 4 Rh; C to 1 Rh (×9)"}}, "at_the_top": {"bonds_to_the_slab_Å": {"Rh1–Rh(s)": [2.39, 2.39], "C2–Rh(s)": [2.28], "C4–Rh(s)": [2.15], "C9–Rh(s)": [2.12], "C11–Rh(s)": [2.16], "C19–Rh(s)": [2.13], "C21–Rh(s)": [2.31, 2.4], "C23–Rh(s)": [2.29, 2.47], "C25–Rh(s)": [2.11], "C29–Rh(s)": [2.11]}, "own_bonds_Å": {"C2–C4": 1.43, "C4–C6": 1.52, "C6–C9": 1.52, "C9–C11": 1.47, "C11–C13": 1.51, "C13–C16": 1.54, "C2–C19": 1.46, "C16–C19": 1.53, "C21–C23": 1.48, "C23–C25": 1.47, "Rh1–C27": 2.04, "C25–C27": 1.49, "C21–C29": 1.46, "C27–C29": 1.49}, "bader_charge_e": -0.45, "bader_charges_e": {"Rh1": 0.14, "C2": -0.1, "C4": -0.08, "C6": 0.06, "C9": -0.09, "C11": -0.09, "C13": 0.03, "C16": 0.04, "C19": -0.09, "C21": -0.14, "C23": -0.13, "C25": -0.09, "C27": -0.09, "C29": -0.09}, "work_function_eV": {"clean": 5.37, "with_it": 4.29}, "d_band_centre_of_the_bonded_atoms_when_clean_eV": -1.69, "largest_move_of_a_slab_atom_Å": 0.17, "structure_Å": "Rh1 0.00 0.00 1.88; C2 -1.94 -4.43 2.07; H3 -3.03 -4.63 2.05; C4 -1.13 -5.59 2.27; H5 -1.72 -6.47 2.55; C6 0.27 -5.63 2.84; H7 0.25 -5.25 3.89; H8 0.54 -6.69 2.93; C9 1.42 -4.95 2.09; H10 2.37 -5.48 2.30; C11 1.61 -3.50 2.11; H12 2.69 -3.26 2.13; C13 0.91 -2.61 3.12; H14 1.21 -1.56 2.88; H15 1.40 -2.80 4.11; C16 -0.61 -2.66 3.35; H17 -0.82 -3.36 4.18; H18 -0.91 -1.67 3.73; C19 -1.60 -3.03 2.24; H20 -2.51 -2.42 2.35; C21 0.80 4.11 1.88; H22 1.40 4.94 2.28; C23 -0.68 4.16 1.89; H24 -1.21 5.00 2.37; C25 -1.16 2.80 2.16; H26 -2.13 2.64 2.64; C27 0.00 1.94 2.52; H28 -0.02 1.54 3.57; C29 1.21 2.74 2.18; H30 2.17 2.53 2.66; Rh(s) 1.52 -0.03 0.03; Rh(s) -1.49 -0.02 0.02; Rh(s) -1.31 -5.45 0.14; Rh(s) 1.37 -5.42 0.03; Rh(s) 1.38 -2.78 0.09; Rh(s) -1.33 -2.73 0.14; Rh(s) 1.38 5.35 0.03; Rh(s) 1.42 2.65 0.08; Rh(s) -1.32 5.33 0.03; Rh(s) -1.38 2.65 0.07"}}, "notes": ["Whatever has over nine atoms other than H is in a wider cell than the rest. Each energy is taken against its own cell's clean slab."], "doubts": ["Some of these results are doubtful; see the notes after them."], "notes_on_the_results": {"doubts": ["Rh(cyclo[CH2CH2CHCHCH2CHCHCH])(Cp)* has a ring that lies on the slab, and holds its Rh by only one carbon, so it's well on the way to splitting."]}, "run_times": ["a search for a fragment's poses with the learned potential PET-MAD (155 atoms): 1,610 s on 16 vCPUs (Intel Xeon).", "a search for a step's saddles with the learned potential PET-MAD (155 atoms): 3,731 s on 16 vCPUs (Intel Xeon).", "rev-vdW-DF2 search for a saddle and its ends in our DFT code, with the learned potential PET-MAD choosing the steps, 2 runs (155 atoms): 604 to 2,988 s each on 16 vCPUs (AMD EPYC).", "rev-vdW-DF2 relaxation of a slab in our DFT code (125 atoms): 209 s on 16 vCPUs (Intel Xeon).", "a run of our DFT code that needed more memory, 2 runs (125 to 155 atoms): 248 to 1,071 s each on 16 vCPUs (AMD EPYC, Intel Xeon).", "rev-vdW-DF2 single point on a slab in our DFT code, with a search for lower electronic states, 2 runs (125 to 155 atoms): 590 to 957 s each on 32 vCPUs (AMD EPYC, Intel Xeon).", "r²SCAN+rVV10 single point on a slab in our DFT code, with a search for lower electronic states, 2 runs (125 to 155 atoms): 551 to 559 s each on 16 vCPUs (AMD EPYC, Intel Xeon).", "optB88-vdW single point on a slab in our DFT code, with a search for lower electronic states, 2 runs (125 to 155 atoms): 224 to 267 s each on 16 vCPUs (AMD EPYC).", "RPBE single point on a slab in our DFT code, with a search for lower electronic states, 2 runs (125 to 155 atoms): 101 to 137 s each on 16 vCPUs (AMD EPYC).", "rev-vdW-DF2 single point on a slab in our DFT code, with a search for lower electronic states (125 atoms): 273 s on 16 vCPUs (Intel Xeon).", "searches for saddles and their ends with a learned potential, and not DFT (155 atoms): 41 s on one shared H100.", "rev-vdW-DF2 force constants of an adsorbate by finite differences in our DFT code, 5 runs (155 atoms): 1,895 to 5,210 s each on 16 vCPUs (AMD EPYC, Intel Xeon)."]}